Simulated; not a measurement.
{"formula": "LaMg2H7", "space_group": "P4_12_12", "property": "lattice thermal conductivity", "of": {"temperature_K": 600}, "method": {"name": "the phonons' Boltzmann equation with three-phonon, four-phonon and isotope scattering, and wave-like tunnelling between branches, on forces from r²SCAN", "program": "The DFT code, phono3py 4.13 and FourPhonon 1.3, with our own scripts for the force constants", "known_error": "In our tests near 300 K, some in PBEsol, crystals that were too anharmonic for this method or had imaginary modes came out at 0.3 to 4 times the measured value."}, "notes": ["The crystal is taken as perfectly ordered, and any mixing of its elements on one kind of site, as in a solid solution, would usually lower the conductivity, and greatly if their masses differ widely.", "Wavevectors q are in the reciprocal axes of the conventional cell.", "The remaining notes are on the crystal's structure and ground state.", "The gap in r²SCAN is typically 20 to 30% too narrow, by our tests."], "caution": "Some of these results are doubtful; see the notes after them.", "values": {"conductivity_W_per_m_K": null}, "structure": {"cell": {"a": 6.334, "c": 9.542}, "sites": [["La", "4a", 0.2285, 0.2285, 0], ["Mg", "8b", 0.023, 0.7375, 0.8993], ["H", "4a", 0.7404, 0.7404, 0], ["H", "8b", 0.0337, 0.9684, 0.3793], ["H", "8b", 0.0635, 0.434, 0.8229], ["H", "8b", 0.1655, 0.699, 0.5059]], "relaxed_in": "r²SCAN", "starting_structure": "a calculated one from the Materials Project"}, "ground_state": {"method": "r²SCAN", "program": "dft", "energy_above_hull_meV_per_atom": 0, "magnetic_order": "none"}, "notes_on_the_results": {"notes": ["The conductivity isn't settled, since at 600 K the calculated widths of its phonons are on average 8.5% of their frequencies, and we trust this perturbation theory only up to 8%. The fitted force constants give no imaginary phonon.", "The solution itself came to 3.18 W/(m K), as a mean over directions. That and the figures below may be far off, and count as no values. In our tests, crystals that were too anharmonic mostly came out at 0.4 to 0.9 times their measured conductivities, but CuI at 4 times. The force constants were fitted to the forces in 36 randomly displaced supercells, with Born charges found by perturbation theory with r²SCAN.", "By direction, the solution came to 3.25 W/(m K) in the plane of a and b, and 3.04 along c.", "The heat capacity is 3.26 MJ/(m³ K). In displacements as large as classical thermal motion's, the cubic forces are 27% of the harmonic ones. The strongest bonds set that figure, which says little of a loosely held atom. Over all the modes, most of which carry little heat, the phonons' widths are on average 8.5% of their frequencies. Four-phonon collisions make 9% of the scattering of those that carry the heat.", "Half of the heat is carried by phonons below 62 cm⁻¹, and nine tenths below 191, in a spectrum that reaches 1321 and whose widest gap runs from 344 to 411. Half is carried by free paths of over 18 nm, in modes that hold 0.50% of the heat capacity. Half is carried by phonons that are faster than 3.2 km/s, and half by those that live longer than 5.4 ps. These medians follow whichever modes still carry the heat, so more scattering can raise them.", "By frequency, in steps of 50 cm⁻¹ from zero, the shares of the heat are 25, 59, 3, 4, 3, 1, 1, 0 and 0%, with 5% above 450. By branch, counted from the lowest at each wavevector, the first 6 carry 28, 30, 17, 3, 6 and 1%, and the other 114 together 15%.", "These are the 8 modes with the largest shares of the heat on this mesh of 75 wavevectors, each with its number of equivalent wavevectors, its frequency, speed and lifetime, and their joint share: branch 3 at q = (1/5, 0, 0), ×4, 63 cm⁻¹, 5.4 km/s, 6.6 ps, 9.4%; branch 2 at q = (1/5, 0, 0), ×4, 44 cm⁻¹, 3.9 km/s, 12 ps, 9.1%; branch 1 at q = (1/5, 0, 0), ×4, 37 cm⁻¹, 3.4 km/s, 15 ps, 8.4%; branch 2 at q = (1/5, 0, 1/3), ×8, 58 cm⁻¹, 3.2 km/s, 7.0 ps, 6.8%; branch 1 at q = (1/5, 0, 1/3), ×8, 55 cm⁻¹, 3.0 km/s, 5.8 ps, 5.0%; branch 5 at q = (1/5, 0, 1/3), ×8, 85 cm⁻¹, 3.2 km/s, 4.0 ps, 3.9%; branch 1 at q = (0, 0, 1/3), ×2, 40 cm⁻¹, 3.3 km/s, 12 ps, 3.9%; branch 2 at q = (0, 0, 1/3), ×2, 41 cm⁻¹, 3.3 km/s, 11 ps, 3.8%. The modes nearest Γ also stand for the longer waves that the mesh misses, so their shares, and those of the lowest frequencies, depend on the mesh.", "It would be 6% higher without four-phonon scattering, 1% higher with one isotope of each element, and the same by relaxation times. Tunnelling between modes gives 35% of it, or 1.1 W/(m K), which is left out of the shares of the heat above. Our own correction for the longest sound waves, which phono3py's mesh samples poorly, gives 16% of the conductivity. In grains of 100 nm, whose walls scatter every phonon, it is 2.74 W/(m K), or 86% as much. That includes 1.1 W/(m K) of tunnelling, which was calculated again with the walls' scattering added to the modes' widths. Of the heat in those grains, tunnelling aside, half is carried below 64 cm⁻¹ and nine tenths below 217, and the lowest three branches carry 71%. With tunnelling, the conductivity within such a grain is 2.77 W/(m K) along a, 2.77 along b and 2.69 along c. Tunnelling isn't calculated again for the mean values without four-phonon scattering and with one isotope of each element, but is held at 1.1 W/(m K).", "By the fitted force constants, the lowest optical mode at Γ is 90 cm⁻¹, moving the atoms mostly perpendicular to c, with 91% of its kinetic energy on La; and the lowest mode of the waves that double the cell, at Z, is 58 cm⁻¹, moving the atoms mostly perpendicular to c, with 77% of its kinetic energy on La and 20% on Mg. A mode can be low because its atoms are heavy, so these shares needn't show which atom is held most loosely.", "At 600 K its phonons are strongly damped. Heat then also shifts their frequencies, which is left out, and can change the value by a third or more. Hydrogen's zero-point motion is large, and its effect on the force constants is left out. In our test, r²SCAN gave LiH 1.5 times its measured conductivity, and NaH 3 times a pressed pellet's.", "A separate calculation of its harmonic spectrum, by frozen waves, found no imaginary mode at its own wavevectors."]}, "run_times": {"this_property": ["Drawing of randomly displaced supercells: 5 s on 4 vCPUs (AMD EPYC).", "r²SCAN single point, 40 runs: from 11 s (160 atoms, 4 k-points) to 57 s (200 atoms, 12 k-points) on 16 vCPUs, summing to 15 min.", "r²SCAN DFPT permittivity and Born charges with their ground state (40 atoms, 36 k-points, further k-points of its own for the field's response): 16 s on 16 vCPUs (AMD EPYC).", "phono3py and FourPhonon, phonon Boltzmann transport with three-phonon scattering and randomly sampled four-phonon processes, after a fit of force constants to given forces (40 atoms, 75 three-phonon q-points): 4.3 min on 16 vCPUs (AMD EPYC).", "Together these used 5.2 vCPU-hours."]}}